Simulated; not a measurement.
{"subject": "Diffusion of Cl along the Σ13 (510)[001] symmetric tilt boundary of W (bcc)", "series": ["Solutes and the host's own atoms diffusing along the Σ13 (510)[001] symmetric tilt boundary of W (bcc), in which the moving element changes", "Diffusion of Cl along grain boundaries of W (bcc), in which the boundary changes", "Diffusion of Cl along the Σ13 (510)[001] symmetric tilt boundary of metals, in which the host changes"], "method": "Plane-wave PAW r²SCAN, at a cutoff of 360 eV, with no spin–orbit coupling, zero-point energy, tunnelling or entropy. The periodic cell has 126 sites and one defect, 9.4 Å from its images. Its size is fixed, as are the atoms at its second boundary, 13.3 Å away. The perfect crystal's cell has 128 sites, and meshes that are about as dense. A learned potential proposed the defect's forms and the hops between them, some of several atoms at once, within about 4.5 Å of the boundary. An optimiser of ours then relaxed on r²SCAN's forces the forms that might be lowest, and the forms and saddles of the lowest routes, aiming at 0.03 eV/Å, on 6 k-points and with a Gaussian smearing of 0.25 eV. Those runs had no spin. For some lesser hop it found only a path that stays under the route's top, and no saddle. Hops in which atoms pass from site to site in a ring round the cell were left out. Each relaxed hop was traced from end to end, in steps that move no atom by more than about 1 Å, so a short one may have no points but its ends and its top. No frequencies were calculated. Each energy is a single point on 30 k-points, with a search for lower electronic states, extrapolated from a smearing of 0.15 eV. There the program solves a few k-points and interpolates to the rest, and the search's trials take a coarser mesh. The other methods are such single points on r²SCAN's deciding structures, on 30 k-points, scaled to their own volume of W: PBEsol (390 eV, lengths × 0.9952) and RPBE (390 eV, lengths × 1.0091). Lengths, charges and moments are r²SCAN's. A route is a chain of hops that carries Cl on without end, at least partly along the named direction, and its migration barrier is its highest point over that defect's lowest form. A guest and its vacancy or extra atom travel together, within about half the cell's width, so routes on which they part are left out. Each activation energy counts from the lowest state in its own cell, so where the boundary binds the mover it can have a higher one than the crystal and still carry more. An activation energy adds the cost of forming that defect from the lowest state of Cl in the same cell, with the host's atoms taken from or given to the perfect crystal.", "known_errors": "In random cases without a gap, a second search, twice as hard and on another potential, changed the easiest direction's value by 0.03 eV on average (2% of the mean value), and by over 0.1 eV in 4 of 32, and the other direction's by 0.02 eV on average (1% of the mean value), and by over 0.1 eV in 3 of 32. In tests, mostly of metals' grain boundaries, a new search in a cell of about twice the area changed the easiest direction's value by 0.15 eV on average (8% of the mean value), and by over 0.1 eV in 7 of 12, and the other direction's by 0.13 eV on average (6% of the mean value), and by over 0.1 eV in 3 of 11. One ordered boundary or interface at 0 K isn't a real one, which is more disordered and has many routes.", "lab_check": "This sort missed its lab check, of activation energies in metals. Differences between guests in one metal were off by 0.41 eV, or 148% of their measured size. Differences between metals' self-diffusion were off by 0.50 eV, or 54% of their measured size. Most guests' measurements are of the triple product, which includes segregation, and were compared with the route's top over the guest in the perfect crystal. The median of three of our higher-energy boundaries stood for a polycrystal. Each was taken in its easiest direction, though a real polycrystal needs the harder ones too.", "clean_boundary": {"method": "r²SCAN", "crystal": "bcc", "sigma": 13, "disorientation_deg": 22.62, "energy_J_m2": 2.472, "excess_volume_A": 0.27, "work_of_separation_J_m2": 5.96, "roomiest_hole_radius_A": 2.35, "roomiest_hole_radius_in_the_bulk_A": 1.77, "repeat_in_coincidence_cells": 1, "found_by": "A search of 2,259 trials on interatomic potentials, ranked by the learned PET-MAD, varied the grains' slide, the boundary's number of atoms and its repeat, at the crystal's composition. r²SCAN relaxed the lowest candidates, and this is the lowest of those that ended soundly, or the simplest that ties with it."}, "in_the_perfect_crystal": [{"defect": "Cl on a site", "searched": {"PET-MAD": {"starts": 5, "forms": 1}, "r²SCAN": {"forms": 1}}, "forms": [{"form": "A", "Cl": {"neighbours_A": {"W": [2.47, 2.47, 2.47, 2.47, 2.69]}, "next_atom_beyond_those_A": 3.11, "Voronoi_volume_A3": 15.8, "from_the_nearest_W_site_A": 0.56, "Bader_charge_e": -0.8}, "over_the_lowest_form_eV": {"r²SCAN": 0.0}}], "lowest_form_over_the_lowest_state_of_Cl_here_eV": {"r²SCAN": 0.0, "PBEsol": 0.0, "RPBE": 0.0}}, {"defect": "Cl in place of W, with one W vacancy", "searched": {"PET-MAD": {"starts": 27, "forms": 11, "paths": 104}, "r²SCAN": {"forms": 2, "paths": 1}}, "forms": [{"form": "A", "Cl": {"neighbours_A": {"W": [2.64, 2.64, 2.64, 2.64, 2.64, 2.65]}, "next_atom_beyond_those_A": 3.46, "Voronoi_volume_A3": 19.5, "from_the_nearest_W_site_A": 1.37, "Bader_charge_e": -0.74}, "emptiest_W_site_before_it_was_emptied": {"neighbours_A": {"W": [2.74, 2.74, 2.74, 2.74, 2.74, 2.74, 2.74, 2.74, 3.17, 3.17, 3.17, 3.17, 3.17, 3.17]}, "next_atom_beyond_those_A": 4.48, "Voronoi_volume_A3": 15.9}, "nearest_atom_to_that_site_now_A": 1.37, "Cl_to_that_A": 1.37, "over_the_lowest_form_eV": {"r²SCAN": 0.0}}, {"form": "B", "Cl": {"neighbours_A": {"W": [2.43, 2.43, 2.48, 2.49, 2.62]}, "next_atom_beyond_those_A": 3.14, "Voronoi_volume_A3": 15.8, "from_the_nearest_W_site_A": 0.64, "Bader_charge_e": -0.81}, "emptiest_W_site_before_it_was_emptied": {"neighbours_A": {"W": [2.74, 2.74, 2.74, 2.74, 2.74, 2.74, 2.74, 2.74, 3.17, 3.17, 3.17, 3.17, 3.17, 3.17]}, "next_atom_beyond_those_A": 4.48, "Voronoi_volume_A3": 15.9}, "nearest_atom_to_that_site_now_A": 2.72, "Cl_to_that_A": 4.02, "over_the_lowest_form_eV": {"r²SCAN": 1.67}}], "lowest_form_over_the_lowest_state_of_Cl_here_eV": {"r²SCAN": 1.75, "PBEsol": 1.97, "RPBE": 1.64}, "main_hops": [{"hop": 1, "between_forms": ["A", "B"], "atoms_that_move_A": [["W", 2.74], ["Cl", 1.1]], "Cl_at_the_top": {"neighbours_A": {"W": [2.45, 2.48, 2.49, 2.52]}, "next_atom_beyond_those_A": 2.85, "Voronoi_volume_A3": 16.8, "Bader_charge_e": -0.78}, "top_over_its_two_ends_eV": {"r²SCAN": [2.94, 1.27]}, "top_over_the_lowest_form_eV": {"r²SCAN": 2.94}}], "lowest_route_in_any_direction": {"hops_in_a_repeat": 4, "repeat_A": 3.17, "highest_hop": 1, "migration_barrier_eV": {"r²SCAN": 2.94, "PBEsol": 2.6, "RPBE": 2.6}}}, {"defect": "Cl as an interstitial, or on a site beside an interstitial W atom", "searched": {"PET-MAD": {"starts": 34, "forms": 1, "paths": 37}, "r²SCAN": {"forms": 1, "paths": 1}}, "forms": [{"form": "A", "Cl": {"neighbours_A": {"W": [2.15, 2.15, 2.15, 2.16]}, "next_atom_beyond_those_A": 2.84, "Voronoi_volume_A3": 12.2, "from_the_nearest_W_site_A": 1.74, "Bader_charge_e": -1.09}, "over_the_lowest_form_eV": {"r²SCAN": 0.0}}], "lowest_form_over_the_lowest_state_of_Cl_here_eV": {"r²SCAN": 3.86, "PBEsol": 3.94, "RPBE": 3.78}, "main_hops": [{"hop": 1, "between_forms": ["A", "A"], "atoms_that_move_A": [["Cl", 1.12]], "Cl_at_the_top": {"neighbours_A": {"W": [2.13, 2.13, 2.15, 2.39, 2.41]}, "next_atom_beyond_those_A": 2.93, "Voronoi_volume_A3": 12.5, "Bader_charge_e": -1.08}, "top_over_its_two_ends_eV": {"r²SCAN": [0.11, 0.11]}, "top_over_the_lowest_form_eV": {"r²SCAN": 0.11}}], "lowest_route_in_any_direction": {"hops_in_a_repeat": 4, "repeat_A": 3.17, "highest_hop": 1, "migration_barrier_eV": {"r²SCAN": 0.11, "PBEsol": 0.08, "RPBE": 0.09}}}], "at_the_boundary": [{"defect": "Cl on a site", "searched": {"PET-MAD": {"starts": 24, "forms": 8}, "r²SCAN": {"forms": 1}}, "forms": [{"form": "A", "Cl": {"height_A": 0.81, "neighbours_A": {"W": [2.35, 2.35, 2.35, 2.36]}, "next_atom_beyond_those_A": 3.39, "Voronoi_volume_A3": 17.7, "from_the_nearest_W_site_A": 1.15, "Bader_charge_e": -0.82}, "over_the_lowest_form_eV": {"r²SCAN": 0.0}}], "lowest_form_over_the_lowest_state_of_Cl_here_eV": {"r²SCAN": 0.0, "PBEsol": 0.0, "RPBE": 0.0}}, {"defect": "Cl in place of W, with one W vacancy", "not_calculated": "The learned potential put this defect's forms, and any routes that it found, over 1 eV above another's."}, {"defect": "Cl as an interstitial, or on a site beside an interstitial W atom", "searched": {"PET-MAD": {"starts": 165, "forms": 44, "paths": 930}, "r²SCAN": {"forms": 13, "paths": 8, "further_tops_looked_at": 46}}, "forms": [{"form": "A", "Cl": {"height_A": 0.58, "neighbours_A": {"W": [2.26, 2.3, 2.3, 2.39]}, "next_atom_beyond_those_A": 3.12, "Voronoi_volume_A3": 16.1, "from_the_nearest_W_site_A": 1.7, "Bader_charge_e": -0.89}, "over_the_lowest_form_eV": {"r²SCAN": 0.0}}, {"form": "B", "Cl": {"height_A": 0.3, "neighbours_A": {"W": [2.37, 2.37, 2.4, 2.47, 2.71]}, "next_atom_beyond_those_A": 3.07, "Voronoi_volume_A3": 16.6, "from_the_nearest_W_site_A": 1.59, "Bader_charge_e": -0.89}, "host_atoms_well_off_their_sites": 2, "over_the_lowest_form_eV": {"r²SCAN": 0.05}}, {"form": "C", "Cl": {"height_A": 0.0, "neighbours_A": {"W": [2.36, 2.37, 2.43, 2.43, 2.81, 2.81, 2.83, 2.84]}, "next_atom_beyond_those_A": 3.48, "Voronoi_volume_A3": 14.6, "from_the_nearest_W_site_A": 1.98, "Bader_charge_e": -0.98}, "over_the_lowest_form_eV": {"r²SCAN": 0.06}}, {"form": "D", "Cl": {"height_A": 0.8, "neighbours_A": {"W": [2.21, 2.23, 2.32, 2.32, 2.69]}, "next_atom_beyond_those_A": 3.4, "Voronoi_volume_A3": 15.9, "from_the_nearest_W_site_A": 1.54, "Bader_charge_e": -0.91}, "over_the_lowest_form_eV": {"r²SCAN": 0.7}}, {"form": "E", "Cl": {"height_A": 1.78, "neighbours_A": {"W": [2.22, 2.26, 2.26, 2.43, 2.43, 2.44]}, "next_atom_beyond_those_A": 3.17, "Voronoi_volume_A3": 12.8, "from_the_nearest_W_site_A": 1.25, "Bader_charge_e": -1.05}, "host_atoms_well_off_their_sites": 1, "over_the_lowest_form_eV": {"r²SCAN": 3.35}}, {"form": "F", "Cl": {"height_A": 2.38, "neighbours_A": {"W": [2.34, 2.34, 2.36, 2.49, 2.53, 2.61]}, "next_atom_beyond_those_A": 2.95, "Voronoi_volume_A3": 13.9, "from_the_nearest_W_site_A": 0.83, "Bader_charge_e": -0.97}, "W_atom_farthest_off_a_site": {"height_A": 0.6, "neighbours_A": {"Cl": [2.34], "W": [2.51, 2.64, 2.67, 2.71, 2.78, 3.0]}, "next_atom_beyond_those_A": 3.16, "Voronoi_volume_A3": 16.4, "from_the_nearest_W_site_A": 1.43}, "Cl_to_that_A": 2.34, "host_atoms_well_off_their_sites": 2, "over_the_lowest_form_eV": {"r²SCAN": 3.68}}, {"form": "G", "Cl": {"height_A": 2.62, "neighbours_A": {"W": [2.2, 2.25, 2.25, 2.37, 2.6, 2.6]}, "next_atom_beyond_those_A": 3.06, "Voronoi_volume_A3": 13.0, "from_the_nearest_W_site_A": 1.2, "Bader_charge_e": -1.04}, "host_atoms_well_off_their_sites": 1, "over_the_lowest_form_eV": {"r²SCAN": 3.75}}], "lowest_form_over_the_lowest_state_of_Cl_here_eV": {"r²SCAN": 0.63, "PBEsol": 0.55, "RPBE": 0.53}, "main_hops": [{"hop": 1, "between_forms": ["C", "D"], "atoms_that_move_A": [["Cl", 1.79], ["W", 0.88]], "Cl_at_the_top": {"height_A": 0.42, "neighbours_A": {"W": [2.21, 2.24, 2.32, 2.42]}, "next_atom_beyond_those_A": 2.87, "Voronoi_volume_A3": 15.4, "Bader_charge_e": -0.93}, "top_over_its_two_ends_eV": {"r²SCAN": [1.01, 0.37]}, "top_over_the_lowest_form_eV": {"r²SCAN": 1.06}}, {"hop": 2, "between_forms": ["E", "G"], "atoms_that_move_A": [["Cl", 1.02]], "Cl_at_the_top": {"height_A": 2.62, "neighbours_A": {"W": [2.2, 2.25, 2.25, 2.37, 2.6, 2.6]}, "next_atom_beyond_those_A": 3.06, "Voronoi_volume_A3": 13.0, "Bader_charge_e": -1.04}, "top": "Its higher end, as no barrier was found between the two.", "top_over_its_two_ends_eV": {"r²SCAN": [0.4, 0.0]}, "top_over_the_lowest_form_eV": {"r²SCAN": 3.75}}, {"hop": 3, "between_forms": ["F", "G"], "atoms_that_move_A": [["W", 0.79]], "W_at_the_top": {"height_A": 0.16, "neighbours_A": {"W": [2.55, 2.64, 2.78, 2.79, 2.85, 2.91, 3.0, 3.05, 3.18]}, "next_atom_beyond_those_A": 3.33, "Voronoi_volume_A3": 18.5, "Bader_charge_e": 0.07}, "top_over_its_two_ends_eV": {"r²SCAN": [0.09, 0.01]}, "top_over_the_lowest_form_eV": {"r²SCAN": 3.76}}], "lowest_route_along_[001]": {"hops_in_a_repeat": 2, "repeat_A": {"[001]": 3.17, "[1-50]": 0.0}, "highest_hop": 1, "migration_barrier_eV": {"r²SCAN": 1.06, "PBEsol": 1.06, "RPBE": 1.09}}, "lowest_route_along_[1-50]": {"hops_in_a_repeat": 7, "repeat_A": {"[001]": 1.58, "[1-50]": 8.08}, "highest_hop": 3, "migration_barrier_eV": {"r²SCAN": 3.76, "PBEsol": 3.38, "RPBE": 3.47}}}], "result": {"in the perfect crystal": {"carried_in_r²SCAN_by": "Cl as an interstitial, or on a site beside an interstitial W atom", "activation_energy_eV": {"r²SCAN": 3.98, "PBEsol": 4.02, "RPBE": 3.87}}, "along [001]": {"carried_in_r²SCAN_by": "Cl as an interstitial, or on a site beside an interstitial W atom", "activation_energy_eV": {"r²SCAN": 1.69, "PBEsol": 1.6, "RPBE": 1.62}}, "along [1-50]": {"carried_in_r²SCAN_by": "Cl as an interstitial, or on a site beside an interstitial W atom", "activation_energy_eV": {"r²SCAN": 4.39, "PBEsol": 3.92, "RPBE": 4.01}}, "segregation_energy_eV_negative_if_bound": {"r²SCAN": -3.36, "PBEsol": -2.9, "RPBE": -2.94}, "easiest_top_over_the_lowest_state_in_the_perfect_crystal_eV": {"r²SCAN": -1.67, "PBEsol": -1.3, "RPBE": -1.32}, "easiest_direction_less_the_perfect_crystal_eV": {"r²SCAN": -2.29, "PBEsol": -2.42, "RPBE": -2.26}, "agreement": "The methods agree on the sign. In r²SCAN, PBEsol and RPBE the activation energy is lower along the boundary. They span 0.16 eV, or 7% of the largest.", "with_the_segregation_energy_counted": {"about": "That difference plus the segregation energy is the change in the activation energy of the flux of Cl, while it's dilute and in equilibrium with the perfect crystal. A strongly bound one soon fills its sites, and then gains less.", "easiest_direction_less_the_perfect_crystal_eV": {"r²SCAN": -5.65, "PBEsol": -5.32, "RPBE": -5.2}, "agreement": "The methods agree on the sign. In r²SCAN, PBEsol and RPBE that flux has a lower activation energy along the boundary. They span 0.45 eV, or 8% of the largest."}, "log10_rates": {"about": "The common logarithm of (kT/h) exp(−E/kT), per second, with that activation energy as E. The prefactor is assumed, and entropies and correlation are left out, so it may be off by a few powers of ten.", "at_100_C": {"easiest direction": {"r²SCAN": -9.9, "PBEsol": -8.7, "RPBE": -9.0, "spread": 1.2}, "perfect crystal": {"r²SCAN": -40.9, "PBEsol": -41.4, "RPBE": -39.4, "spread": 2.0}}, "at_400_C": {"easiest direction": {"r²SCAN": 0.5, "PBEsol": 1.2, "RPBE": 1.0, "spread": 0.7}, "perfect crystal": {"r²SCAN": -16.7, "PBEsol": -17.0, "RPBE": -15.8, "spread": 1.2}}}}, "structures": {"of": "Cl as an interstitial, or on a site beside an interstitial W atom, at the boundary, relaxed in r²SCAN", "cell_A": [[4.7535, 8.0794, 0.0], [-4.7535, 8.0794, 0.0], [0.0, 0.0, 26.6364]], "boundary_at_z_A": 13.32, "symbols": "W W W W W W W W W W W W W W W W W W W W W W W W W W W W W W W W W W W W W W W W W W W W W W W W W W W W W W W W W W W W W W W W W W W W W W W W W W W W W W W W W W W W W W W W W W W W W W W W W W W W W W W W W W W W W W W W W W W W W W W W W W W W W W Cl", "lowest_form_A": [[2.38, 2.79, 0.0], [-0.79, 6.0, 0.0], [0.79, 7.83, 1.28], [0.79, 4.61, 1.63], [0.79, 4.61, 25.01], [0.79, 7.83, 25.35], [0.79, 10.87, 0.0], [-2.38, 14.08, 0.0], [-0.79, 15.91, 1.28], [-0.79, 12.69, 1.63], [-0.79, 12.69, 25.01], [-0.79, 15.91, 25.35], [3.96, 10.87, 0.0], [0.79, 14.08, 0.0], [2.38, 15.91, 1.28], [2.38, 12.69, 1.63], [2.38, 12.69, 25.01], [2.38, 15.91, 25.35], [0.79, 1.62, 2.22], [-0.79, 6.5, 2.98], [2.38, 3.42, 3.48], [2.38, 0.33, 4.18], [0.79, 5.27, 4.76], [0.79, 2.18, 5.36], [-0.79, 7.14, 6.0], [-0.79, 4.04, 6.61], [2.38, 0.94, 7.22], [0.79, 5.89, 7.85], [0.79, 2.81, 8.46], [-0.78, 7.76, 9.04], [-0.8, 4.66, 9.73], [2.37, 1.57, 10.28], [0.8, 6.48, 10.92], [0.79, 3.44, 11.57], [0.79, 0.27, 12.02], [2.38, 2.11, 13.31], [0.79, 0.22, 14.6], [0.79, 3.44, 15.08], [0.79, 6.56, 15.91], [2.38, 1.56, 16.35], [-0.81, 4.65, 16.95], [-0.81, 7.77, 17.61], [0.79, 2.8, 18.18], [0.79, 5.9, 18.83], [2.37, 0.94, 19.41], [-0.79, 4.04, 20.03], [-0.8, 7.15, 20.64], [0.79, 2.18, 21.28], [0.79, 5.27, 21.89], [2.38, 0.34, 22.46], [2.38, 3.42, 23.16], [-0.79, 6.5, 23.65], [0.79, 1.62, 24.42], [-0.79, 9.7, 2.22], [-2.38, 14.58, 2.98], [0.79, 11.5, 3.48], [0.79, 8.41, 4.18], [-0.79, 13.35, 4.76], [-0.79, 10.26, 5.35], [-2.38, 15.22, 6.0], [-2.38, 12.12, 6.61], [0.79, 9.01, 7.22], [-0.79, 13.98, 7.84], [-0.79, 10.88, 8.46], [-2.38, 15.84, 9.04], [-2.37, 12.74, 9.73], [0.8, 9.64, 10.27], [-0.74, 14.57, 10.9], [-0.75, 11.52, 11.6], [-0.79, 8.34, 12.01], [-1.86, 13.49, 12.95], [0.79, 10.16, 13.31], [-0.83, 8.34, 14.62], [-0.78, 11.56, 14.99], [-0.79, 14.53, 15.66], [0.79, 9.67, 16.34], [-2.35, 12.73, 16.95], [-2.36, 15.85, 17.61], [-0.79, 10.88, 18.17], [-0.78, 13.98, 18.79], [0.79, 9.02, 19.42], [-2.37, 12.12, 20.03], [-2.37, 15.23, 20.64], [-0.79, 10.26, 21.28], [-0.79, 13.35, 21.88], [0.79, 8.42, 22.46], [0.79, 11.5, 23.16], [-2.38, 14.58, 23.65], [-0.79, 9.7, 24.42], [2.38, 9.7, 2.22], [0.79, 14.58, 2.98], [3.96, 11.5, 3.48], [3.96, 8.41, 4.18], [2.38, 13.35, 4.76], [2.38, 10.26, 5.35], [0.79, 15.22, 5.99], [0.79, 12.11, 6.61], [3.96, 9.02, 7.22], [2.38, 13.98, 7.84], [2.38, 10.88, 8.46], [0.8, 15.84, 9.02], [0.8, 12.72, 9.7], [3.97, 9.64, 10.28], [2.34, 14.57, 10.91], [2.34, 11.52, 11.6], [2.37, 8.34, 12.01], [0.8, 13.53, 13.26], [3.96, 10.19, 13.31], [2.42, 8.34, 14.62], [2.37, 11.55, 14.99], [2.38, 14.53, 15.66], [3.96, 9.64, 16.35], [0.79, 12.74, 16.88], [0.79, 15.83, 17.57], [2.37, 10.88, 18.17], [2.37, 13.98, 18.79], [3.97, 9.02, 19.41], [0.79, 12.12, 20.02], [0.79, 15.23, 20.63], [2.38, 10.26, 21.28], [2.38, 13.35, 21.88], [3.96, 8.41, 22.46], [3.96, 11.5, 23.16], [0.79, 14.58, 23.65], [2.38, 9.7, 24.42], [-1.3, 5.4, 12.95], [0.8, 5.52, 13.9]], "top_of_the_easiest_route_A": [[2.38, 2.79, 0.0], [-0.79, 6.0, 0.0], [0.79, 7.83, 1.28], [0.79, 4.61, 1.63], [0.79, 4.61, 25.01], [0.79, 7.83, 25.35], [0.79, 10.87, 0.0], [-2.38, 14.08, 0.0], [-0.79, 15.91, 1.28], [-0.79, 12.69, 1.63], [-0.79, 12.69, 25.01], [-0.79, 15.91, 25.35], [3.96, 10.87, 0.0], [0.79, 14.08, 0.0], [2.38, 15.91, 1.28], [2.38, 12.69, 1.63], [2.38, 12.69, 25.01], [2.38, 15.91, 25.35], [0.79, 1.63, 2.23], [-0.79, 6.52, 2.99], [2.38, 3.43, 3.49], [2.38, 0.36, 4.19], [0.8, 5.3, 4.77], [0.8, 2.21, 5.36], [-0.78, 7.18, 6.01], [-0.78, 4.08, 6.62], [2.39, 0.98, 7.24], [0.81, 5.94, 7.86], [0.79, 2.86, 8.46], [-0.78, 7.81, 9.04], [-0.77, 4.7, 9.75], [2.34, 1.7, 10.24], [0.87, 6.56, 10.86], [0.8, 3.51, 11.7], [0.84, 0.27, 12.01], [-0.93, 4.89, 13.79], [2.35, 2.06, 13.34], [0.78, 0.16, 14.6], [0.79, 3.36, 15.05], [0.78, 6.4, 15.68], [2.36, 1.5, 16.35], [-0.82, 4.58, 16.91], [-0.81, 7.69, 17.57], [0.78, 2.74, 18.16], [0.78, 5.84, 18.76], [2.36, 0.89, 19.4], [-0.81, 3.99, 20.02], [-0.8, 7.1, 20.62], [0.78, 2.15, 21.27], [0.78, 5.24, 21.87], [2.37, 0.31, 22.45], [2.37, 3.4, 23.15], [-0.8, 6.49, 23.65], [0.79, 1.62, 24.4], [-0.79, 9.71, 2.23], [-2.37, 14.6, 2.99], [0.8, 11.51, 3.49], [0.8, 8.44, 4.19], [-0.78, 13.38, 4.77], [-0.78, 10.3, 5.37], [-2.36, 15.26, 6.01], [-2.36, 12.16, 6.62], [0.81, 9.07, 7.23], [-0.77, 14.02, 7.88], [-0.77, 10.95, 8.47], [-2.35, 15.88, 9.05], [-2.35, 12.79, 9.77], [0.84, 9.76, 10.25], [-0.77, 14.59, 11.03], [-0.78, 11.65, 11.7], [-0.84, 8.66, 11.84], [-2.33, 13.3, 13.38], [0.8, 10.16, 13.32], [-0.8, 8.36, 14.64], [-0.81, 11.53, 14.97], [-0.81, 14.49, 15.62], [0.75, 9.58, 16.36], [-2.39, 12.68, 16.88], [-2.4, 15.77, 17.56], [-0.81, 10.83, 18.16], [-0.81, 13.93, 18.76], [0.78, 8.97, 19.4], [-2.39, 12.08, 20.01], [-2.39, 15.19, 20.62], [-0.8, 10.23, 21.27], [-0.8, 13.32, 21.86], [0.78, 8.39, 22.45], [0.79, 11.48, 23.15], [-2.38, 14.57, 23.65], [-0.8, 9.7, 24.4], [2.38, 9.71, 2.23], [0.8, 14.6, 2.99], [3.97, 11.51, 3.49], [3.97, 8.44, 4.19], [2.38, 13.38, 4.77], [2.39, 10.3, 5.37], [0.8, 15.26, 6.02], [0.81, 12.16, 6.62], [3.98, 9.06, 7.24], [2.39, 14.02, 7.88], [2.41, 10.94, 8.48], [0.81, 15.87, 9.07], [0.82, 12.79, 9.79], [3.98, 9.7, 10.3], [2.42, 14.59, 10.97], [2.4, 11.59, 11.71], [2.42, 8.41, 12.0], [0.8, 13.43, 13.27], [3.97, 10.08, 13.34], [2.35, 8.27, 14.61], [2.3, 11.4, 15.09], [2.35, 14.48, 15.65], [3.94, 9.56, 16.36], [0.76, 12.68, 16.89], [0.78, 15.77, 17.56], [2.36, 10.82, 18.17], [2.36, 13.92, 18.77], [3.95, 8.96, 19.4], [0.78, 12.08, 20.01], [0.78, 15.19, 20.62], [2.36, 10.23, 21.27], [2.37, 13.32, 21.87], [3.95, 8.39, 22.44], [3.96, 11.48, 23.15], [0.79, 14.57, 23.65], [2.37, 9.7, 24.41], [-0.22, 6.78, 12.9]]}, "run_times": ["search for forms and paths on the learned potential PET-MAD, 23 runs (126 to 129 atoms): 2 to 2,107 s each on 8 vCPUs (AMD EPYC, AMD EPYC 9755, Intel Xeon).", "search for forms and paths on the learned potential PET-MAD, 2 runs (125 to 127 atoms): 4,436 to 7,008 s each on 16 vCPUs (AMD EPYC 9755, Intel Xeon 6975P-C).", "force constants on the learned potential PET-MAD, from which DFT's optimiser starts, 11 runs (126 to 127 atoms): 39 to 182 s each on 8 vCPUs (AMD EPYC 9755).", "r²SCAN relaxations of forms, paths and saddles in the DFT code, 17 runs (126 to 127 atoms): 10 to 278 s each on one H100.", "r²SCAN single point, with a search for lower electronic states, in the DFT code, 13 runs (126 to 127 atoms): 34 to 42 s each on one H100.", "PBEsol stresses of the perfect crystal, for its lattice, in the DFT code (1 atoms): 4 s on 16 vCPUs (AMD EPYC).", "PBEsol single point, with a search for lower electronic states, in the DFT code, 8 runs (126 to 128 atoms): 17 to 28 s each on one H100.", "RPBE stresses of the perfect crystal, for its lattice, in the DFT code (1 atoms): 5 s on 16 vCPUs (AMD EPYC).", "RPBE single point, with a search for lower electronic states, in the DFT code, 8 runs (126 to 129 atoms): 19 to 38 s each on one H100.", "r²SCAN relaxations of forms, paths and saddles in the DFT code, 6 runs (127 to 129 atoms): 148 to 515 s each on 8 vCPUs (AMD EPYC).", "r²SCAN single point, with a search for lower electronic states, in the DFT code, 3 runs (127 to 128 atoms): 29 to 37 s each on one H200.", "RPBE single point, with a search for lower electronic states, in the DFT code, 4 runs (127 to 129 atoms): 17 to 20 s each on one H200.", "PBEsol single point, with a search for lower electronic states, in the DFT code, 4 runs (127 to 129 atoms): 14 to 19 s each on one H200.", "r²SCAN single point, with a search for lower electronic states, in the DFT code, 3 runs (128 to 129 atoms): 262 to 269 s each on 16 vCPUs (AMD EPYC).", "PBEsol single point, with a search for lower electronic states, in the DFT code (128 atoms): 101 s on 16 vCPUs (AMD EPYC).", "RPBE single point, with a search for lower electronic states, in the DFT code (128 atoms): 89 s on 16 vCPUs (AMD EPYC)."]}